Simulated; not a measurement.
{"material": "CuZn(110) on Ni₂Si(210) (Co₂Si structure)", "family": "metal films on silicides and a germanide", "design": {"metal": "CuZn(110)", "substrate": "Ni2Si(210)"}, "interface": "CuZn(110) on Ni₂Si(210) (Co₂Si structure)", "metal_structure": "caesium chloride", "model": "A clean film on a clean face, at 0 K. It is strained to a common cell with at least six of its atoms to a layer, and never to a smaller one or a multiple of that, even where the two lattices match, so it usually meets the face at many different sites. The work of adhesion is the work to part them, or twice the metal's surface energy if that is less. The contact angle follows from it by the Young–Dupré equation.", "method": "r²SCAN+rVV10 with PAW at 450 eV, in the DFT code. The learned potential PET-MAD searched for the face's reconstruction and the film's placing, and DFT relaxed the lowest that it found, with the ceramic's lower half held and the film's outer layers rigid. There is no dipole correction. Each material's crystal and surface energy, and an insulator's band edges, were calculated once beforehand, and aren't among this design's timed runs.", "check_against_measurements": {"summary": "No measurement of wetting was found for these crystals, so the values are unchecked. On insulating oxides and halides, the same method's changes were 0.73 J/m² off, against 0.84 for predicting none.", "properties": {}}, "warnings": ["To fit the cell, the film is strained by over 7% in one direction, far more than a thick film would hold. The work to part is that strained film's, while the metal's surface energy, which sets the contact angle and caps the work of adhesion, is the unstrained one.", "The film is perfectly ordered, and none of its elements is let gather at a face. Its contact angle is only formal."], "work_of_adhesion_J_per_m2": 3.2, "work_to_part_J_per_m2": 3.2, "work_to_part_before_sides_relax_J_per_m2": 3.41, "work_to_part_by_PET_MAD_J_per_m2": 2.8, "given_back_as_sides_relax_J_per_m2": {"film": 0.11, "ceramic": 0.09}, "contact_angle_degrees": 10, "metal_surface_energy_J_per_m2": 1.61, "ceramic_surface_energy_mean_of_both_faces_J_per_m2": 2.19, "first_layer_above_highest_ceramic_atom_angstrom": 1.85, "first_layer_to_nearest_ceramic_atom": {"Cu–Si": {"least_angstrom": 2.34, "mean_angstrom": 2.49, "film_atoms": 10, "film_atoms_near_the_least": 9, "near_means_within_angstrom": 0.35}, "Cu–Ni": {"least_angstrom": 2.45, "mean_angstrom": 2.53, "film_atoms": 10, "film_atoms_near_the_least": 10, "near_means_within_angstrom": 0.35}, "Zn–Si": {"least_angstrom": 2.55, "mean_angstrom": 2.88, "film_atoms": 10, "film_atoms_near_the_least": 6, "near_means_within_angstrom": 0.35}, "Zn–Ni": {"least_angstrom": 2.39, "mean_angstrom": 2.46, "film_atoms": 10, "film_atoms_near_the_least": 10, "near_means_within_angstrom": 0.35}}, "in_the_top_angstrom_of_a_cell_of_the_bare_face": "4 Si and 8 Ni", "area_angstrom2": 124.1, "film_principal_strains": [0.0789, -0.037], "angle_as_laid_between_film_shortest_in_plane_bond_and_face_shortest_repeat_degrees": 57.7, "k_mesh": [3, 2, 1], "crystals": ["Ni₂Si is indexed in Pnma, with a = 4.908 Å, b = 3.693 Å, c = 6.997 Å, as DFT relaxed it. It started from the Crystallography Open Database's entry 2310985, which PET-MAD relaxed first.", "CuZn is indexed in Pm-3m, with a = 2.906 Å, as DFT relaxed it. It started from the Crystallography Open Database's entry 9008814, which PET-MAD relaxed first."], "structure_relaxed_by_PET_MAD": {"cell_angstrom": [[-8.869, 0.0, 0.0], [0.0, -13.993, 0.0], [0.0, 0.0, 27.896]], "elements": ["Si", "Si", "Si", "Si", "Ni", "Ni", "Ni", "Ni", "Ni", "Ni", "Ni", "Ni", "Ni", "Ni", "Ni", "Ni", "Ni", "Ni", "Ni", "Ni", "Si", "Si", "Si", "Si", "Si", "Si", "Si", "Si", "Ni", "Ni", "Ni", "Ni", "Ni", "Ni", "Ni", "Ni", "Ni", "Ni", "Ni", "Ni", "Ni", "Ni", "Ni", "Ni", "Si", "Si", "Si", "Si", "Si", "Si", "Si", "Si", "Ni", "Ni", "Ni", "Ni", "Ni", "Ni", "Ni", "Ni", "Ni", "Ni", "Ni", "Ni", "Ni", "Ni", "Ni", "Ni", "Si", "Si", "Si", "Si", "Si", "Si", "Si", "Si", "Ni", "Ni", "Ni", "Ni", "Ni", "Ni", "Ni", "Ni", "Ni", "Ni", "Ni", "Ni", "Ni", "Ni", "Ni", "Ni", "Si", "Si", "Si", "Si", "Si", "Si", "Si", "Si", "Ni", "Ni", "Ni", "Ni", "Ni", "Ni", "Ni", "Ni", "Ni", "Ni", "Ni", "Ni", "Ni", "Ni", "Ni", "Ni", "Si", "Si", "Si", "Si", "Zn", "Zn", "Zn", "Zn", "Zn", "Zn", "Zn", "Zn", "Zn", "Zn", "Cu", "Cu", "Cu", "Cu", "Cu", "Cu", "Cu", "Cu", "Cu", "Cu", "Zn", "Zn", "Zn", "Zn", "Zn", "Zn", "Zn", "Zn", "Zn", "Zn", "Cu", "Cu", "Cu", "Cu", "Cu", "Cu", "Cu", "Cu", "Cu", "Cu", "Zn", "Zn", "Zn", "Zn", "Zn", "Zn", "Zn", "Zn", "Zn", "Zn", "Cu", "Cu", "Cu", "Cu", "Cu", "Cu", "Cu", "Cu", "Cu", "Cu", "Zn", "Zn", "Zn", "Zn", "Zn", "Zn", "Zn", "Zn", "Zn", "Zn", "Cu", "Cu", "Cu", "Cu", "Cu", "Cu", "Cu", "Cu", "Cu", "Cu"], "positions_angstrom": [[-1.596, -2.66, 5.5], [-1.596, -9.656, 5.5], [-6.028, -0.834, 5.505], [-6.028, -7.83, 5.505], [-3.772, -1.402, 5.677], [-3.772, -8.399, 5.677], [-8.207, -2.094, 5.678], [-8.207, -9.091, 5.678], [-5.788, -3.06, 5.796], [-5.788, -10.057, 5.796], [-1.353, -0.432, 5.795], [-1.353, -7.429, 5.795], [-3.391, -3.896, 6.119], [-3.391, -10.893, 6.119], [-7.825, -6.596, 6.119], [-7.825, -13.593, 6.119], [-5.504, -5.605, 6.186], [-5.504, -12.601, 6.186], [-1.068, -4.884, 6.185], [-1.068, -11.881, 6.185], [-3.207, -6.155, 6.126], [-3.207, -13.152, 6.126], [-7.64, -4.338, 6.125], [-7.64, -11.335, 6.125], [-4.586, -2.676, 7.607], [-4.586, -9.673, 7.607], [-0.152, -0.822, 7.606], [-0.152, -7.818, 7.606], [-2.364, -2.039, 7.647], [-2.364, -9.035, 7.647], [-6.799, -1.458, 7.648], [-6.799, -8.455, 7.648], [-0.03, -3.11, 7.784], [-0.03, -10.106, 7.784], [-4.464, -0.388, 7.783], [-4.464, -7.385, 7.783], [-6.468, -3.942, 8.124], [-6.468, -10.939, 8.124], [-2.033, -6.552, 8.124], [-2.033, -13.548, 8.124], [-8.604, -5.551, 8.273], [-8.604, -12.548, 8.273], [-4.169, -4.944, 8.274], [-4.169, -11.94, 8.274], [-6.369, -6.212, 8.234], [-6.369, -13.209, 8.234], [-1.935, -4.281, 8.233], [-1.935, -11.278, 8.233], [-7.666, -2.701, 9.642], [-7.666, -9.698, 9.642], [-3.232, -0.797, 9.642], [-3.232, -7.794, 9.642], [-5.446, -2.051, 9.647], [-5.446, -9.048, 9.647], [-1.012, -1.447, 9.647], [-1.012, -8.444, 9.647], [-3.131, -3.079, 9.795], [-3.131, -10.076, 9.795], [-7.565, -0.419, 9.795], [-7.565, -7.416, 9.795], [-0.703, -3.905, 10.163], [-0.689, -10.91, 10.153], [-5.137, -6.593, 10.164], [-5.123, -13.581, 10.152], [-2.858, -5.533, 10.294], [-2.821, -12.533, 10.305], [-7.292, -4.962, 10.294], [-7.254, -11.956, 10.303], [-0.632, -6.213, 10.275], [-0.6, -13.209, 10.28], [-5.068, -4.283, 10.274], [-5.034, -11.28, 10.28], [-6.285, -0.788, 11.756], [-6.324, -7.777, 11.768], [-1.892, -2.725, 11.767], [-1.85, -9.714, 11.758], [-4.085, -1.489, 11.668], [-4.104, -8.495, 11.702], [-8.542, -2.01, 11.703], [-8.52, -9.013, 11.668], [-6.262, -3.068, 11.842], [-6.212, -10.056, 11.831], [-1.776, -0.446, 11.832], [-1.825, -7.434, 11.844], [-3.84, -3.899, 12.217], [-3.742, -10.926, 12.185], [-8.274, -6.604, 12.217], [-8.176, -13.572, 12.183], [-1.533, -4.989, 12.265], [-1.419, -11.981, 12.281], [-5.968, -5.511, 12.264], [-5.853, -12.514, 12.279], [-3.783, -6.232, 12.308], [-3.665, -13.244, 12.345], [-8.218, -4.27, 12.309], [-8.1, -11.253, 12.343], [-0.545, -0.762, 13.779], [-0.658, -7.748, 13.886], [-5.095, -2.762, 13.884], [-4.98, -9.748, 13.782], [-7.177, -1.506, 13.809], [-7.219, -8.55, 13.814], [-2.789, -1.959, 13.811], [-2.741, -9.005, 13.808], [-0.514, -3.02, 13.914], [-0.388, -10.004, 13.893], [-4.823, -0.508, 13.895], [-4.944, -7.491, 13.912], [-7.039, -3.997, 14.219], [-6.804, -11.021, 14.198], [-2.604, -6.514, 14.218], [-2.37, -13.485, 14.198], [-4.729, -5.015, 14.31], [-4.478, -12.004, 14.3], [-0.297, -5.495, 14.311], [-0.044, -12.502, 14.3], [-2.499, -4.222, 14.204], [-2.27, -11.209, 14.292], [-6.931, -6.288, 14.202], [-6.705, -13.296, 14.286], [-8.222, -10.85, 16.149], [-12.65, -10.805, 16.315], [-8.216, -13.712, 16.31], [-12.656, -13.663, 16.15], [-8.072, -16.483, 16.038], [-12.513, -16.403, 16.137], [-7.939, -19.187, 16.34], [-12.375, -19.325, 16.34], [-8.076, -22.104, 16.14], [-12.506, -22.026, 16.038], [-10.395, -9.468, 16.096], [-5.924, -9.417, 16.042], [-10.39, -12.293, 16.312], [-5.956, -12.224, 16.31], [-10.358, -15.102, 16.038], [-5.962, -15.049, 16.094], [-10.163, -17.886, 16.219], [-5.715, -17.798, 16.287], [-10.15, -20.714, 16.284], [-5.732, -20.628, 16.216], [-10.854, -10.833, 18.276], [-6.407, -10.796, 18.264], [-10.839, -13.726, 18.263], [-6.42, -13.688, 18.274], [-10.826, -16.465, 18.227], [-6.399, -16.443, 18.252], [-10.752, -19.258, 18.304], [-6.316, -19.258, 18.304], [-10.832, -22.072, 18.253], [-6.391, -22.049, 18.228], [-8.678, -9.441, 18.231], [-13.11, -9.38, 18.242], [-8.668, -12.216, 18.291], [-13.104, -12.305, 18.293], [-8.674, -15.14, 18.239], [-13.112, -15.082, 18.23], [-8.615, -17.822, 18.303], [-13.034, -17.824, 18.284], [-8.6, -20.691, 18.283], [-13.047, -20.695, 18.3], [-8.093, -10.863, 20.34], [-12.527, -10.863, 20.34], [-8.093, -13.662, 20.34], [-12.527, -13.662, 20.34], [-8.093, -16.46, 20.34], [-12.527, -16.46, 20.34], [-8.093, -19.259, 20.34], [-12.527, -19.259, 20.34], [-8.093, -22.058, 20.34], [-12.527, -22.058, 20.34], [-10.31, -9.464, 20.34], [-5.876, -9.464, 20.34], [-10.31, -12.262, 20.34], [-5.876, -12.262, 20.34], [-10.31, -15.061, 20.34], [-5.876, -15.061, 20.34], [-10.31, -17.86, 20.34], [-5.876, -17.86, 20.34], [-10.31, -20.658, 20.34], [-5.876, -20.658, 20.34], [-10.31, -10.863, 22.396], [-5.876, -10.863, 22.396], [-10.31, -13.662, 22.396], [-5.876, -13.662, 22.396], [-10.31, -16.46, 22.396], [-5.876, -16.46, 22.396], [-10.31, -19.259, 22.396], [-5.876, -19.259, 22.396], [-10.31, -22.058, 22.396], [-5.876, -22.058, 22.396], [-8.093, -9.464, 22.396], [-12.527, -9.464, 22.396], [-8.093, -12.262, 22.396], [-12.527, -12.262, 22.396], [-8.093, -15.061, 22.396], [-12.527, -15.061, 22.396], [-8.093, -17.86, 22.396], [-12.527, -17.86, 22.396], [-8.093, -20.658, 22.396], [-12.527, -20.658, 22.396]]}, "structure_relaxed_by_DFT": {"cell_angstrom": [[-8.869, 0.0, 0.0], [0.0, -13.993, 0.0], [0.0, 0.0, 27.896]], "elements": ["Si", "Si", "Si", "Si", "Ni", "Ni", "Ni", "Ni", "Ni", "Ni", "Ni", "Ni", "Ni", "Ni", "Ni", "Ni", "Ni", "Ni", "Ni", "Ni", "Si", "Si", "Si", "Si", "Si", "Si", "Si", "Si", "Ni", "Ni", "Ni", "Ni", "Ni", "Ni", "Ni", "Ni", "Ni", "Ni", "Ni", "Ni", "Ni", "Ni", "Ni", "Ni", "Si", "Si", "Si", "Si", "Si", "Si", "Si", "Si", "Ni", "Ni", "Ni", "Ni", "Ni", "Ni", "Ni", "Ni", "Ni", "Ni", "Ni", "Ni", "Ni", "Ni", "Ni", "Ni", "Si", "Si", "Si", "Si", "Si", "Si", "Si", "Si", "Ni", "Ni", "Ni", "Ni", "Ni", "Ni", "Ni", "Ni", "Ni", "Ni", "Ni", "Ni", "Ni", "Ni", "Ni", "Ni", "Si", "Si", "Si", "Si", "Si", "Si", "Si", "Si", "Ni", "Ni", "Ni", "Ni", "Ni", "Ni", "Ni", "Ni", "Ni", "Ni", "Ni", "Ni", "Ni", "Ni", "Ni", "Ni", "Si", "Si", "Si", "Si", "Zn", "Zn", "Zn", "Zn", "Zn", "Zn", "Zn", "Zn", "Zn", "Zn", "Cu", "Cu", "Cu", "Cu", "Cu", "Cu", "Cu", "Cu", "Cu", "Cu", "Zn", "Zn", "Zn", "Zn", "Zn", "Zn", "Zn", "Zn", "Zn", "Zn", "Cu", "Cu", "Cu", "Cu", "Cu", "Cu", "Cu", "Cu", "Cu", "Cu", "Zn", "Zn", "Zn", "Zn", "Zn", "Zn", "Zn", "Zn", "Zn", "Zn", "Cu", "Cu", "Cu", "Cu", "Cu", "Cu", "Cu", "Cu", "Cu", "Cu", "Zn", "Zn", "Zn", "Zn", "Zn", "Zn", "Zn", "Zn", "Zn", "Zn", "Cu", "Cu", "Cu", "Cu", "Cu", "Cu", "Cu", "Cu", "Cu", "Cu"], "positions_angstrom": [[-1.596, -2.66, 5.5], [-1.596, -9.656, 5.5], [-6.028, -0.834, 5.505], [-6.028, -7.83, 5.505], [-3.772, -1.402, 5.677], [-3.772, -8.399, 5.677], [-8.207, -2.094, 5.678], [-8.207, -9.091, 5.678], [-5.788, -3.06, 5.796], [-5.788, -10.057, 5.796], [-1.353, -0.432, 5.795], [-1.353, -7.429, 5.795], [-3.391, -3.896, 6.119], [-3.391, -10.893, 6.119], [-7.825, -6.596, 6.119], [-7.825, -13.593, 6.119], [-5.504, -5.605, 6.186], [-5.504, -12.601, 6.186], [-1.068, -4.884, 6.185], [-1.068, -11.881, 6.185], [-3.207, -6.155, 6.126], [-3.207, -13.152, 6.126], [-7.64, -4.338, 6.125], [-7.64, -11.335, 6.125], [-4.586, -2.676, 7.607], [-4.586, -9.673, 7.607], [-0.152, -0.822, 7.606], [-0.152, -7.818, 7.606], [-2.364, -2.039, 7.647], [-2.364, -9.035, 7.647], [-6.799, -1.458, 7.648], [-6.799, -8.455, 7.648], [-0.03, -3.11, 7.784], [-0.03, -10.106, 7.784], [-4.464, -0.388, 7.783], [-4.464, -7.385, 7.783], [-6.468, -3.942, 8.124], [-6.468, -10.939, 8.124], [-2.033, -6.552, 8.124], [-2.033, -13.548, 8.124], [-8.604, -5.551, 8.273], [-8.604, -12.548, 8.273], [-4.169, -4.944, 8.274], [-4.169, -11.94, 8.274], [-6.369, -6.212, 8.234], [-6.369, -13.209, 8.234], [-1.935, -4.281, 8.233], [-1.935, -11.278, 8.233], [-7.666, -2.701, 9.642], [-7.666, -9.698, 9.642], [-3.232, -0.797, 9.642], [-3.232, -7.794, 9.642], [-5.446, -2.051, 9.647], [-5.446, -9.048, 9.647], [-1.012, -1.447, 9.647], [-1.012, -8.444, 9.647], [-3.131, -3.079, 9.795], [-3.131, -10.076, 9.795], [-7.565, -0.419, 9.795], [-7.565, -7.416, 9.795], [-0.694, -3.911, 10.148], [-0.688, -10.915, 10.136], [-5.128, -6.585, 10.149], [-5.122, -13.575, 10.136], [-2.826, -5.559, 10.292], [-2.801, -12.557, 10.3], [-7.26, -4.936, 10.292], [-7.235, -11.931, 10.301], [-0.587, -6.202, 10.316], [-0.562, -13.191, 10.312], [-5.022, -4.294, 10.316], [-4.996, -11.298, 10.312], [-6.304, -0.818, 11.7], [-6.334, -7.808, 11.71], [-1.902, -2.69, 11.709], [-1.869, -9.68, 11.699], [-4.08, -1.43, 11.658], [-4.1, -8.439, 11.702], [-8.536, -2.06, 11.702], [-8.514, -9.069, 11.66], [-6.24, -3.089, 11.854], [-6.198, -10.075, 11.825], [-1.765, -0.423, 11.822], [-1.804, -7.408, 11.853], [-3.814, -3.857, 12.228], [-3.728, -10.896, 12.177], [-8.246, -6.642, 12.227], [-8.163, -13.596, 12.177], [-1.506, -4.933, 12.273], [-1.402, -11.931, 12.288], [-5.94, -5.563, 12.274], [-5.836, -12.561, 12.288], [-3.736, -6.186, 12.336], [-3.619, -13.198, 12.375], [-8.171, -4.312, 12.336], [-8.053, -11.294, 12.378], [-0.541, -0.781, 13.738], [-0.659, -7.776, 13.882], [-5.098, -2.725, 13.885], [-4.971, -9.722, 13.74], [-7.173, -1.471, 13.773], [-7.205, -8.522, 13.772], [-2.777, -1.981, 13.774], [-2.733, -9.032, 13.772], [-0.49, -3.028, 13.917], [-0.364, -10.014, 13.878], [-4.804, -0.485, 13.869], [-4.921, -7.473, 13.915], [-7.014, -3.976, 14.217], [-6.761, -11.008, 14.203], [-2.578, -6.527, 14.215], [-2.329, -13.49, 14.2], [-4.685, -4.972, 14.296], [-4.435, -11.981, 14.288], [-0.252, -5.53, 14.294], [-0.002, -12.516, 14.287], [-2.459, -4.233, 14.23], [-2.226, -11.213, 14.324], [-6.892, -6.27, 14.229], [-6.664, -13.284, 14.32], [-8.208, -10.838, 16.129], [-12.64, -10.79, 16.306], [-8.207, -13.729, 16.299], [-12.642, -13.681, 16.125], [-8.042, -16.49, 16.034], [-12.473, -16.451, 16.115], [-7.914, -19.177, 16.327], [-12.348, -19.333, 16.326], [-8.041, -22.068, 16.112], [-12.475, -22.014, 16.031], [-10.377, -9.446, 16.06], [-5.895, -9.376, 15.993], [-10.36, -12.304, 16.3], [-5.924, -12.213, 16.299], [-10.334, -15.138, 15.988], [-5.939, -15.072, 16.053], [-10.125, -17.902, 16.21], [-5.685, -17.809, 16.273], [-10.116, -20.7, 16.268], [-5.694, -20.609, 16.209], [-10.823, -10.828, 18.237], [-6.373, -10.78, 18.225], [-10.808, -13.739, 18.224], [-6.39, -13.692, 18.234], [-10.785, -16.456, 18.199], [-6.361, -16.439, 18.219], [-10.716, -19.26, 18.279], [-6.282, -19.254, 18.28], [-10.795, -22.071, 18.218], [-6.352, -22.056, 18.2], [-8.64, -9.431, 18.182], [-13.072, -9.365, 18.215], [-8.633, -12.202, 18.263], [-13.068, -12.322, 18.264], [-8.639, -15.15, 18.214], [-13.075, -15.089, 18.179], [-8.579, -17.827, 18.278], [-12.99, -17.819, 18.262], [-8.555, -20.696, 18.26], [-13.014, -20.684, 18.277], [-8.08, -10.861, 20.301], [-12.514, -10.861, 20.301], [-8.08, -13.66, 20.301], [-12.514, -13.66, 20.301], [-8.08, -16.458, 20.301], [-12.514, -16.458, 20.301], [-8.08, -19.257, 20.301], [-12.514, -19.257, 20.301], [-8.08, -22.055, 20.301], [-12.514, -22.055, 20.301], [-10.297, -9.461, 20.301], [-5.863, -9.461, 20.301], [-10.297, -12.26, 20.301], [-5.863, -12.26, 20.301], [-10.297, -15.059, 20.301], [-5.863, -15.059, 20.301], [-10.297, -17.857, 20.301], [-5.863, -17.857, 20.301], [-10.297, -20.656, 20.301], [-5.863, -20.656, 20.301], [-10.297, -10.861, 22.356], [-5.863, -10.861, 22.356], [-10.297, -13.66, 22.356], [-5.863, -13.66, 22.356], [-10.297, -16.458, 22.356], [-5.863, -16.458, 22.356], [-10.297, -19.257, 22.356], [-5.863, -19.257, 22.356], [-10.297, -22.055, 22.356], [-5.863, -22.055, 22.356], [-8.08, -9.461, 22.356], [-12.514, -9.461, 22.356], [-8.08, -12.26, 22.356], [-12.514, -12.26, 22.356], [-8.08, -15.059, 22.356], [-12.514, -15.059, 22.356], [-8.08, -17.857, 22.356], [-12.514, -17.857, 22.356], [-8.08, -20.656, 22.356], [-12.514, -20.656, 22.356]]}, "run_times": ["search of a film's placings with PET-MAD (200 atoms): 156 s on 16 vCPUs (AMD EPYC).", "r²SCAN+rVV10 relaxation of a slab, 5 runs (80 to 200 atoms): 76 to 515 s each on 16 vCPUs (AMD EPYC)."]}